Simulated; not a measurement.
{"property": "XPS core-level shifts at a defect", "host": "α-quartz SiO₂", "formula": "SiO2", "space_group": "P3_221", "defect": "Zr on a site of Si next to an interstitial Cu", "symbol": "Zr_Si–Cu_i(+1)", "charge": 1, "series": ["Core-level shifts of Zr in α-quartz SiO₂", "Core-level shifts of Cu in α-quartz SiO₂", "Core-level shifts of the host's atoms around a guest on a site of Si next to an interstitial Cu in α-quartz SiO₂"], "method": "Every value is calculated by DFT, and not measured, in the plane-wave PAW program VASP 6.6.1. The cell has 144 sites, on a lattice from r²SCAN in our DFT code, with one mean-value k-point, a cutoff of 410 eV, a finer grid for the density than usual and the PAW files Cu, O, Si_GW and Zr_sv. The start is the lowest state of this charge in an earlier search of many sites, shapes and spins, in r²SCAN and HSE06. Its relaxation is in the meta-GGA r²SCAN, as a closed shell. That state's bonds, charges and core levels are used to choose at most three atoms, within 5.5 Å of the defect. On that structure, r²SCAN, the screened hybrid HSE06 and the GGA PBEsol give each one's binding energy as the difference of two total energies (ΔSCF), without and with a whole core hole. Its electron leaves the cell, the valence electrons relax, and the atoms and the other core electrons are held. The hole has no spin, and there is no spin–orbit coupling. Such an energy holds a constant of the PAW file, so only its shift is given, from a reference in the same supercell. Our own code aligns each cell with the perfect one by its far atoms' core levels, and takes out the potential of a charged defect's images, as Kumagai and Oba's point charges (Phys. Rev. B 89, 195205) in the crystal's calculated static permittivity. Bader charges are from critic2, with the smooth valence density summed in the whole density's basins, so they can differ from all-electron ones. The warm-ups start from neutral atoms' density, which in a charged cell draws a harmless warning from VASP's mixer (BRMIX).", "definitions": "A positive shift is to a higher binding energy. It's that between two peaks of one sample, with one Fermi level, in the limit of few defects. A defect that moves the Fermi level also moves all the peaks together, which isn't counted. A charged defect's own potential is counted, with no screening by free carriers or by a nearby defect of the other sign. The initial-state part is from the Kohn–Sham core level in the ground state, and the screening part is the rest, which is negative where the electrons screen the hole better than at the reference. The final state is the one that an SCF with a closed shell reached, and there are no satellites, widths or intensities. Few atoms lie beside a dilute defect, so a shift doesn't show that its peak could be seen. A small v is a vacancy.", "lab_check": "This method missed its lab check, whose mark was a mean miss of 25%. On 36 shifts of a host's atom with one or two known bonds changed, r²SCAN's mean miss was 0.63 eV, or 56% of the measured shifts' mean size (59% in HSE06 and 52% in PBEsol). Of the 34 that were measured at 0.3 eV or more, it gave 33 the right sign and 1 almost no shift, but it gave the smaller shift of Si–H in silicon the wrong sign. All are lines of O, C, Si, Ge or As, so no metal's line was checked, and none was measured at a lone defect in a bulk crystal. They are of the same bond at a surface, at an interface or in a film, where its strain, screening and charge differ. Our shift was too large in 13 of the 14 where our defect was charged (mostly O–H), and too small in 15 of the 22 where it was neutral. On 6 shifts between two forms of a guest, mostly in heavily doped or implanted samples, r²SCAN's mean miss was 2.55 eV (89%), with every sign right. Most of that miss is from two shifts in SiO₂ between forms of opposite charge, which it made about 2.5 times too large.", "known_error": "In our tests in r²SCAN, a cell about twice as large moved 35 shifts at 16 charged defects by a mean 0.02 eV (1.5% of their mean size) and at most 0.08, and 12 shifts at 6 neutral ones by a mean 0.04 eV (6%) and at most 0.15, at a deep defect in silicon. A cutoff of 600 eV with harder PAW files for the light elements moved 20 shifts by a mean 0.01 eV (0.7%). Like atoms' core levels in the perfect cells differ by up to 0.04 eV, and mostly by under 0.01, so a shift of under 0.1 eV means little. Searching 61 defects again, with three times the random moves, found a lower state at 7 of their 183 stable charges (4%).", "lines": [{"line": "Zr 3d", "atom": "Zr1", "which": "the defect's own Zr", "neighbours_in_r²SCAN": "4 O at 1.91 to 2.00 Å", "Bader_charge_in_r²SCAN_e": 2.61, "against": "the line of Zr_Si(0) in the same crystal", "shift_eV": {"r²SCAN": 1.02, "HSE06": 1.14, "PBEsol": 1.01}, "agreement_between_methods": "The three methods agree on the sign. They span 0.13 eV, or 12% of their mean size.", "parts_in_r²SCAN_eV": {"initial_state": 1.27, "screening": -0.25}, "alignment_and_images_included_in_r²SCAN_eV": 0.8, "reference_sites_in_r²SCAN": [{"neighbours": "4 O at 1.93 to 1.94 Å", "Bader_charge_e": 2.64}]}, {"line": "Cu 2p", "atom": "Cu2", "which": "the defect's own Cu", "neighbours_in_r²SCAN": "4 O at 2.03 to 2.14 Å", "Bader_charge_in_r²SCAN_e": 0.74, "against": "the line of Cu_i(+1) in the same crystal", "shift_eV": {"r²SCAN": -0.33, "HSE06": -0.35, "PBEsol": -0.29}, "agreement_between_methods": "The three methods agree on the sign. They span 0.06 eV, or 19% of their mean size.", "parts_in_r²SCAN_eV": {"initial_state": -0.14, "screening": -0.19}, "alignment_and_images_included_in_r²SCAN_eV": 0.05, "reference_sites_in_r²SCAN": [{"neighbours": "2 O at 1.91 to 1.92 Å", "Bader_charge_e": 0.72}]}, {"line": "O 1s", "atom": "O5", "which": "the O whose bonds the defect changes most, or one of several such, which is on or near a site of its own, 2.0 Å from the nearest part of the defect", "neighbours_in_r²SCAN": "1 Si at 1.63 Å, 1 Zr at 2.00 Å and 1 Cu at 2.04 Å", "Bader_charge_in_r²SCAN_e": -1.45, "against": "the line of O in the perfect crystal", "shift_eV": {"r²SCAN": 0.49, "HSE06": 0.53, "PBEsol": 0.55}, "agreement_between_methods": "The three methods agree on the sign. They span 0.06 eV, or 11% of their mean size.", "parts_in_r²SCAN_eV": {"initial_state": 1.33, "screening": -0.84}, "alignment_and_images_included_in_r²SCAN_eV": 0.86, "reference_sites_in_r²SCAN": [{"neighbours": "2 Si at 1.61 to 1.62 Å", "Bader_charge_e": -1.63}]}], "structure_in_r²SCAN": {"shape": "One Zr lies 0.41 Å from a 4-fold site of Si, with 4 O at 1.91 to 2.00 Å. One Cu lies between the sites, with 4 O at 2.03 to 2.14 Å. Those two atoms are 2.74 Å apart.", "largest_force_eV_per_Å": 0.02, "triplet_above_the_closed_shell_at_this_structure_and_k_point_eV": 4.38, "nearest_and_most_shifted_atoms": {"columns": "atom, x, y and z (Å from the defect's middle), Bader charge (e), and initial-state shift (eV; Cu 2p, O 1s, Si 2p and Zr 3d) from its own site in the perfect crystal, or for one of the defect's own atoms from its reference", "rows": ["Zr1 -1.367 -0.006 0.007 +2.61 +1.27", "Cu2 1.368 0.006 -0.007 +0.74 -0.14", "O3 -2.381 1.405 0.812 -1.44 +0.56", "O4 -2.418 -1.388 -0.801 -1.43 +0.53", "O5 -0.036 0.692 -1.313 -1.45 +1.33", "O6 -0.012 -0.709 1.304 -1.45 +1.35", "O7 3.096 -1.086 -0.629 -1.61 +1.61", "O8 3.092 1.103 0.641 -1.61 +1.62", "Si9 4.136 0.010 0.005 +3.25 +1.21", "Si10 0.513 2.104 -1.916 +3.25 +0.73", "Si11 0.524 -2.132 1.891 +3.25 +0.72", "O12 2.008 1.838 -2.441 -1.63 +0.79", "O13 2.024 -1.904 2.421 -1.63 +0.79", "Si14 -2.110 -2.487 -1.948 +3.25 +0.50", "Si15 -2.081 2.531 1.934 +3.25 +0.50", "Si16 2.986 -2.244 -1.799 +3.26 +1.00", "Si17 2.970 2.279 1.796 +3.26 +0.94", "O18 5.018 0.626 -1.176 -1.62 +0.94"]}, "references": {"Cu_i(+1)": "One Cu lies between the sites, with 2 O at 1.91 to 1.92 Å.", "Zr_Si(0)": "One Zr lies on a 4-fold site of Si, with 4 O at 1.93 to 1.94 Å."}, "primitive_cell_Å": ["4.9192 0.0000 0.0000", "-2.4596 4.2602 0.0000", "0.0000 0.0000 5.4160"], "supercell_matrix": [[-2, 1, 0], [-2, -3, 0], [2, 1, 2]], "nearest_image_Å": 13}, "run_times": ["r²SCAN relaxation in VASP, with core levels and a triplet's single point, 3 runs (144 to 145 atoms): 830 to 986 s each on 16 vCPUs (AMD EPYC, Intel Xeon).", "r²SCAN relaxation of the perfect cell in VASP, with core levels (144 atoms): 308 s on 16 vCPUs (AMD EPYC).", "r²SCAN single point in VASP, and its Bader charges in critic2, 4 runs (144 to 145 atoms): 322 to 444 s each on 16 vCPUs (AMD EPYC, Intel Xeon).", "r²SCAN single points without a core hole and with each, in VASP, from a semilocal warm-up, 4 runs (144 to 145 atoms): 487 to 895 s each on 16 vCPUs (AMD EPYC, Intel Xeon).", "HSE06 single point without a core hole, in VASP, from a semilocal warm-up, 4 runs (144 to 145 atoms): 515 to 724 s each on 16 vCPUs (AMD EPYC, Intel Xeon).", "HSE06 single point with a core hole, in VASP, from a semilocal warm-up, 6 runs (144 to 145 atoms): 628 to 1,699 s each on 16 vCPUs (AMD EPYC, Intel Xeon).", "PBEsol single points without a core hole and with each, in VASP, from a semilocal warm-up, 4 runs (144 to 145 atoms): 176 to 768 s each on 16 vCPUs (AMD EPYC).", "PBEsol single point without a core hole, in VASP, from a semilocal warm-up (144 atoms): 79 s on 16 vCPUs (Intel Xeon)."]}